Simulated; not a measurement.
{"formula": "Pd5Au2Ga", "space_group": "I4/mmm", "property": "magnetic ground state among collinear orders", "method": {"name": "r²SCAN", "program": "dft", "known_error": "On metals with no moment on V to Ni or in an f shell in our tests, it told rightly whether a magnet has a net moment or is an antiferromagnet in 4 of 7, gave moments to 7 of 18 that have no magnetic order, and made weak magnets' moments several times too large. Its competing phases and elements may have used any of our builds. Put on one zero, their energies agreed within 0.13 meV per atom in nine of ten, but about one magnetic run in fifty ended in another state."}, "notes": ["The moments are spins alone, and a site's is that within a sphere whose radius is about 0.4 of its atom's shortest bond.", "A label such as Pd1 counts that element's sites, in the structure's order.", "The values with spin–orbit coupling rest on a further run, with no atom moved and the spins started along c. All the others leave it out."], "caution": "Some of these results are doubtful; see the notes after them.", "values": {"magnetic_order": "ferromagnetic", "kind_of_order_is_decided_in_this_method": false, "net_moment_μB_per_formula_unit": 0.38, "magnetisation_T": 0.036, "site_moments_μB": {"Pd1": 0.13, "Pd2": 0.07}, "spin_polarisation_at_fermi_level_percent": -36, "with_spin_orbit": {"net_spin_moment_μB_per_formula_unit": 0.0}, "without_it_on_the_same_k_points": {"net_spin_moment_μB_per_formula_unit": 0.21}, "list_of_orders": [{"order": "parallel spins", "energy_meV_per_magnetic_atom": 0}, {"order": "no moments", "energy_meV_per_magnetic_atom": 0.9}]}, "structure": {"cell": {"a": 4.028, "c": 15.187}, "sites": [["Pd", "2a", 0, 0, 0], ["Pd", "8g", 0, 0.5, 0.1173], ["Au", "4e", 0, 0, 0.2498], ["Ga", "2b", 0, 0, 0.5]], "relaxed_in": "r²SCAN", "starting_structure": "a calculated one from the Alexandria database"}, "ground_state": {"method": "r²SCAN", "program": "dft", "energy_above_hull_meV_per_atom": 16}, "notes_on_the_results": {"notes": ["By their coarse meshes of k-points, the list's energies can be several meV off.", "The polarisation is averaged over about 0.1 eV, and is negative since it favours the minority spin.", "The magnetic order is undecided, since the lowest states are too close to rank with confidence. One of them has no moments, and the values are for another. DFT often gives a metal weak moments that the real one lacks, so this one's may not be real.", "No state is clearly lower than this one, of those found from seven collinear starts. The list's distances and energies, per Pd, are from rougher runs with fewer k-points, on the structure relaxed from parallel spins. With the full k-points, and relaxed only where that promised a gain, the best other state lies 1.0 meV per Pd higher. One rougher run, whose opposed spins are slight within the atomic spheres, ended 0.8 meV per Pd above parallel spins, and isn't counted among the other states.", "Its states at the Fermi level have no value with spin–orbit coupling, since the ground state and the further runs with it and without it don't all have the same net moment, which may or may not be the coupling's doing.", "The moments vanish in a run with spin–orbit coupling, so the magnetic order that is given may exist only without it."]}}